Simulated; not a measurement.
{"formula": "VOF2", "space_group": "P1", "property": "Bader charges", "method": {"name": "r²SCAN+U (U = 1 eV on V), with Bader's analysis of the density", "program": "our DFT code", "known_error": "In our tests on over 100 crystals, our DFT code's and VASP's mean charges of an element differed by 0.01 e in the median, and by about 0.3 e at most, in perchlorates, where our DFT code's match a calculation with all the electrons."}, "notes": ["Sites are numbered by element in the order of the structure's list, and are given only where an element's atoms differ by 0.05 e or more.", "A Bader charge is not an oxidation state: in a salt it's usually smaller, and in an alloy it also counts how the atoms share the space.", "Our own script averages the atoms' charges, and gives any maximum of the density on a bond between two like atoms of a non-metal or metalloid to those atoms.", "The remaining notes are on the crystal's structure and ground state.", "In our tests on five chlorides and bromides, the gap in r²SCAN with a U was up to 1.5 eV too narrow. We have tested no fluoride, whose gap may be several eV too narrow.", "r²SCAN+U can choose the wrong magnetic order, or give one to a crystal that really has none."], "caution": "The crystal's structure or ground state is in some doubt; see the notes after the results.", "values": {"mean_charges_e": {"V": 2.3, "O": -0.89, "F": -0.71}, "charges_of_unlike_sites_e": {"V1": 2.31, "V2": 2.29, "V3": 2.43, "V4": 2.29, "V5": 2.31, "V6": 2.19}, "mean_basin_volumes_Å3": {"V": 7.0, "O": 14.8, "F": 13.8}}, "structure": {"cell": {"a": 5.116, "b": 5.136, "c": 13.096, "alpha": 90.02, "beta": 89.56, "gamma": 60.37}, "sites": [["V", "1a", 0, 0, 0], ["V", "1a", 0.0131, 0.9737, 0.5094], ["V", "1a", 0.3789, 0.2572, 0.3376], ["V", "1a", 0.4001, 0.3193, 0.8338], ["V", "1a", 0.6898, 0.6254, 0.1654], ["V", "1a", 0.7045, 0.6499, 0.6717], ["O", "1a", 0.283, 0.0785, 0.4193], ["O", "1a", 0.592, 0.9988, 0.2552], ["O", "1a", 0.602, 0.3979, 0.7552], ["O", "1a", 0.7159, 0.0682, 0.9249], ["O", "1a", 0.782, 0.3332, 0.0911], ["O", "1a", 0.8016, 0.9065, 0.5878], ["F", "1a", 0.0181, 0.411, 0.2618], ["F", "1a", 0.0208, 0.5832, 0.7629], ["F", "1a", 0.1122, 0.6591, 0.4164], ["F", "1a", 0.1281, 0.2372, 0.9233], ["F", "1a", 0.3033, 0.6461, 0.9278], ["F", "1a", 0.3565, 0.9147, 0.0889], ["F", "1a", 0.3838, 0.7185, 0.582], ["F", "1a", 0.4299, 0.5763, 0.2574], ["F", "1a", 0.43, 0.9828, 0.7556], ["F", "1a", 0.6921, 0.2496, 0.4184], ["F", "1a", 0.9575, 0.7372, 0.0941], ["F", "1a", 0.9737, 0.3196, 0.5882]], "relaxed_in": "r²SCAN+U (U = 1 eV on V)", "starting_structure": "a calculated one from the Materials Project"}, "ground_state": {"method": "r²SCAN+U", "program": "our DFT code", "energy_above_hull_meV_per_atom": 26, "magnetic_order": "ferromagnetic", "kind_of_order_is_decided_in_this_method": false}, "notes_on_the_results": {"notes": ["The remaining notes are on the crystal's structure and ground state.", "The crystal lies 26 meV per atom above another structure of this formula, one from our own calculations in space group Cc.", "The magnetic order is undecided, since the lowest states are too close to rank with confidence."]}, "run_times": {"this_property": ["Our DFT code, r²SCAN+U single point with Bader charges (24 atoms, 140 k-points, spin-polarised): 2.3 min on 16 vCPUs (AMD EPYC)."]}}